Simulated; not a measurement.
{"formula": "CdZnTeSe", "space_group": "I2_12_12_1", "property": "phonon spectrum", "method": {"name": "harmonic phonons by finite displacements in r²SCAN+rVV10", "program": "The DFT code for the forces and phonopy 4.13 for the interpolation, with our own scripts for the force constants and sums", "known_error": "In our tests of r²SCAN on insulators without moments, the highest optical frequency at Γ, without any longitudinal shift, was typically 1.3% from the measured one (91 crystals) and the entropy at 298 K 1.2% (62), with nine in ten within about 6 and 4%, but one soft polar mode was 30% too low."}, "notes": ["The force constants are from frozen waves at 5 distinct wavevectors, on a superlattice that is at least 12 Å across.", "The LO–TO splitting is from Born charges and ε∞ found by perturbation theory with r²SCAN.", "The optical frequencies at Γ are without the shift of the longitudinal modes.", "The sums over the modes are given whether or not the crystal survives to each temperature, and leave out anharmonicity and thermal expansion.", "An instability between the calculated wavevectors could be missed, as could a weak one to a uniform strain.", "The Debye temperature is that of a Debye spectrum with the same mean frequency, and can lie far from the usual one, which rests on the sound waves.", "The dispersion's lines are in the reciprocal axes of the conventional cell, and run from Γ up to the wave that doubles the primitive cell. A point with * is interpolated, which is least sure for the lowest branches, and can make a real mode imaginary. At ζ = 0 the longitudinal modes have their shift for that direction.", "Wavevectors q are in the reciprocal axes of the conventional cell.", "The values leave out spin–orbit coupling.", "The remaining notes are on the crystal's structure and ground state.", "Without spin–orbit coupling, a narrow gap in r²SCAN+rVV10 of a compound of Sb, Te, Hg or Tl can be too wide as well as too narrow.", "With spin–orbit coupling a gap in r²SCAN+rVV10 is usually too narrow, so it needn't be nearer the real one than the gap without."], "structure": {"cell": {"a": 6.113, "b": 6.133, "c": 11.994}, "sites": [["Cd", "4c", 0, 0.25, 0.1165], ["Zn", "4c", 0, 0.25, 0.6147], ["Te", "4a", 0.2758, 0, 0.25], ["Se", "4b", 0.25, 0.527, 0]], "relaxed_in": "r²SCAN+rVV10", "starting_structure": "a calculated one from the Open Quantum Materials Database"}, "values": {"has_imaginary_modes": false, "highest_frequency_cm-1": 218, "optical_frequencies_at_gamma_cm-1": [44, 44, 57, 58, 70, 71, 143, 144, 145, 146, 159, 160, 162, 166, 170, 175, 180, 189, 194, 200, 200], "highest_longitudinal_frequency_at_gamma_cm-1": 218, "frequencies_at_zone_boundary_cm-1": {"q = (1/2, 1/2, 0)": [34, 35, 36, 38, 42, 47, 62, 67, 113, 116, 133, 139, 156, 157, 164, 167, 168, 172, 180, 182, 191, 195, 201, 205], "q = (0, 0, 1)": [34, 39, 39, 47, 47, 47, 52, 57, 87, 100, 153, 154, 155, 158, 158, 169, 172, 174, 178, 180, 193, 198, 200, 213], "q = (0, 1/2, 1/2)": [39, 41, 47, 51, 53, 59, 66, 70, 95, 104, 128, 136, 151, 158, 161, 163, 170, 173, 186, 188, 193, 195, 206, 206], "q = (1/2, 0, 1/2)": [39, 41, 47, 51, 54, 57, 67, 68, 98, 102, 131, 132, 148, 159, 163, 164, 172, 172, 186, 188, 191, 193, 205, 209]}, "dispersion_cm-1": {"(ζ, 0, 0)": {"ζ = 0": [0, 0, 0, 44, 44, 57, 58, 70, 72, 143, 145, 146, 146, 159, 160, 162, 166, 173, 180, 186, 189, 194, 200, 218], "ζ = 1/4*": [24, 28, 44, 46, 48, 57, 58, 67, 71, 130, 134, 146, 153, 159, 159, 161, 168, 173, 182, 186, 190, 194, 202, 215], "ζ = 1/2*": [36, 42, 45, 48, 56, 61, 65, 66, 92, 111, 122, 142, 145, 157, 163, 164, 172, 176, 185, 188, 189, 193, 205, 209], "ζ = 3/4*": [40, 44, 44, 47, 52, 53, 55, 62, 92, 106, 130, 147, 150, 162, 162, 165, 170, 178, 181, 188, 192, 193, 204, 208], "ζ = 1": [34, 39, 39, 47, 47, 47, 52, 57, 87, 100, 153, 154, 155, 158, 158, 169, 172, 174, 178, 180, 193, 198, 200, 213]}, "(0, ζ, 0)": {"ζ = 0": [0, 0, 0, 44, 44, 57, 58, 70, 71, 144, 145, 146, 146, 159, 162, 163, 166, 170, 175, 183, 194, 200, 200, 214], "ζ = 1/4*": [23, 29, 44, 45, 50, 55, 58, 69, 70, 131, 132, 148, 151, 158, 161, 162, 166, 172, 181, 184, 193, 197, 204, 212], "ζ = 1/2*": [37, 44, 45, 45, 54, 62, 66, 68, 89, 114, 118, 143, 147, 158, 161, 163, 172, 174, 187, 187, 191, 195, 206, 207], "ζ = 3/4*": [39, 42, 43, 45, 54, 55, 56, 60, 93, 104, 130, 149, 150, 160, 161, 165, 173, 176, 183, 184, 190, 201, 202, 207], "ζ = 1": [34, 39, 39, 47, 47, 47, 52, 57, 87, 100, 153, 154, 155, 158, 158, 169, 172, 174, 178, 180, 193, 198, 200, 213]}, "(0, 0, ζ)": {"ζ = 0": [0, 0, 0, 44, 44, 57, 58, 70, 71, 143, 144, 146, 146, 160, 160, 162, 170, 175, 179, 180, 189, 194, 200, 218], "ζ = 1/4*": [9, 14, 24, 44, 45, 55, 57, 67, 69, 142, 145, 145, 147, 153, 159, 170, 170, 176, 178, 180, 189, 194, 200, 217], "ζ = 1/2*": [22, 24, 43, 45, 47, 52, 57, 60, 64, 130, 149, 149, 150, 153, 159, 169, 175, 176, 177, 180, 191, 195, 200, 215], "ζ = 3/4*": [31, 33, 41, 47, 48, 48, 55, 59, 72, 113, 152, 153, 153, 156, 158, 169, 174, 175, 178, 180, 192, 197, 200, 214], "ζ = 1": [34, 39, 39, 47, 47, 47, 52, 57, 87, 100, 153, 154, 155, 158, 158, 169, 172, 174, 178, 180, 193, 198, 200, 213]}}, "density_of_states": {"bin_width_cm-1": 20, "percent_of_modes": [0, 7, 20, 8, 2, 3, 9, 10, 18, 16, 8]}, "mean_frequency_cm-1": 126, "mean_frequency_by_element_cm-1": {"Cd": 98, "Zn": 140, "Te": 116, "Se": 148}, "debye_temperature_of_the_mean_frequency_K": 241, "widest_gap_cm-1": 0, "zero_point_energy_meV_per_atom": 23.4, "vibrational_free_energy_meV_per_atom": {"50 K": 22, "100 K": 15, "200 K": -12, "298 K": -50, "600 K": -211, "1000 K": -484}, "vibrational_entropy_J_per_K_mol_atoms": {"50 K": 7.6, "100 K": 17.9, "200 K": 32.5, "298 K": 42.0, "600 K": 59.0, "1000 K": 71.7}, "isochoric_heat_capacity_J_per_K_mol_atoms": {"50 K": 10.8, "100 K": 18.6, "200 K": 23.0, "298 K": 24.0, "600 K": 24.7, "1000 K": 24.9}, "isochoric_specific_heat_at_298_K_J_per_g_K": 0.25, "mean_on_site_force_constant_N_per_m": {"Cd": 84, "Zn": 90, "Te": 126, "Se": 117}, "rms_displacement_along_one_axis_at_298_K_Å": {"Cd": 0.14, "Zn": 0.129, "Te": 0.115, "Se": 0.115}, "rms_displacement_along_one_axis_at_0_K_Å": {"Cd": 0.047, "Zn": 0.05, "Te": 0.04, "Se": 0.045}, "rms_displacement_by_axis_at_298_K_Å": {"Cd": {"a": 0.138, "b": 0.139, "c": 0.143}, "Zn": {"a": 0.13, "b": 0.13, "c": 0.126}, "Te": {"a": 0.116, "b": 0.116, "c": 0.114}, "Se": {"a": 0.113, "b": 0.113, "c": 0.118}}}, "ground_state": {"method": "r²SCAN+rVV10", "program": "dft", "energy_above_hull_meV_per_atom": 44, "magnetic_order": "none"}, "notes_on_the_results": {"notes": ["The zone's boundary is listed only where a wave doubles the cell. The softest mode there has 48% of its kinetic energy on Cd and 40% on Te. Cd moves furthest.", "The spectrum has no gap wider than 6 cm⁻¹."]}, "run_times": {"this_property": ["r²SCAN+rVV10 single point (8 atoms, 128 k-points): 21 s on 4 vCPUs (AMD EPYC).", "r²SCAN+rVV10 single point, 58 runs: from 9 s (8 atoms, 128 k-points) to 33 s (16 atoms, 64 k-points) on 16 vCPUs, summing to 21 min.", "r²SCAN DFPT permittivity and Born charges with their ground state (8 atoms, 96 k-points, 384-point k-mesh for the density and further k-points of its own for the field's response): 70 s on 16 vCPUs (AMD EPYC).", "phonopy, phonon spectrum and thermal properties from given force constants (8 atoms): 3 s on 4 vCPUs (AMD EPYC).", "phonopy, phonon density of states from given force constants (8 atoms): 3 s on 4 vCPUs (AMD EPYC).", "phonopy, phonon dispersion from given force constants (8 atoms): 2 s on 4 vCPUs (AMD EPYC).", "Together these used 6.0 vCPU-hours."]}}